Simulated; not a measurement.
{"formula": "MgB2", "space_group": "P6/mmm", "property": "the elastic constants, and the bulk, shear and Young's moduli", "method": {"name": "small strains, starting from the crystal as relaxed in revPBE", "program": "our DFT code", "run_in": "revPBE", "as_run": ["Our DFT code strained the relaxed crystal, in revPBE."], "in_general": "The cell is strained slightly along each independent direction, its atoms are relaxed, and the elastic constants are read from the stresses, in the ground state's own method and magnetic order. The moduli are Hill's means for a dense polycrystal at 0 K. They say how a perfect crystal gives at first, and nothing of when it yields or breaks. Our DFT code, VASP or ABINIT gives the forces and stresses, and our own scripts fit the constants to them. Outside our DFT code they also relax the atoms, and they correct VASP's stress for its cutoff."}, "notes": ["Our DFT code strained the relaxed crystal, in revPBE."], "structure": {"cell": {"a": 3.092, "c": 3.55}, "sites": [["Mg", "1a", 0, 0, 0], ["B", "2d", "1/3", "2/3", 0.5]], "relaxed_in": "revPBE", "starting_structure": "a measured one from the Crystallography Open Database"}, "values": {"bulk_modulus_in_GPa": 143, "shear_modulus_in_GPa": 115, "Young's_modulus_in_GPa": 272}, "notes_on_the_results": {"notes": ["Elastic constants in GPa (atoms relaxed under strains of about 2%, x along a and y in the plane of a and b): C₁₁ = 411, C₁₂ = 55.7, C₁₃ = 32.7, C₃₃ = 257, C₄₄ = 68.0.", "A polycrystal, by Hill's mean: bulk modulus 143 GPa, shear modulus 115 GPa, Young's modulus 272 GPa, Poisson's ratio 0.18."]}, "run_times": {"this_calculation": ["Our DFT code, revPBE relaxation in a fixed cell for the elastic constants, 2 runs (3 atoms, 12,096 k-points, 1 step): 2 to 3 s each on 4 vCPUs (Intel Xeon).", "Our DFT code, revPBE relaxation in a fixed cell for the elastic constants, 2 runs (3 atoms, 12,096 k-points): 16 s (3 steps) and 49 s (5 steps) on 16 vCPUs (Intel Xeon).", "Together these used 18 vCPU-minutes."]}}